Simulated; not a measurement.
{"material": "amorphous SiO₂/largely crystalline HfO₂ with an oxide layer of Po, at 10.9×10¹⁴ cations/cm²", "family": "thinner and thicker dipole layers between amorphous silica and largely crystalline hafnia", "design": {"dopant": "Po", "codopant": null, "share": 50, "cations": 12}, "added_cations_1e14_per_cm2": {"Po": 10.88}, "method": "Learned potentials made this structure. NEP89 quenched the two films, and PET-MAD relaxed them, and then, with every mass set to 25 u, melted the middle of the stack at 5000 K, held it at 3200 K for 4.5 ps, cooled it to 1400 K in 9 ps and then to 100 K, and relaxed it. r²SCAN at 500 eV (PAW, Γ point, dipole correction) then relaxed it for up to 12 steps, towards 0.12 eV/Å. Atoms tagged 0 stayed where the potentials put them, and those tagged 2 moved as one body. The undoped stacks' and crystalline oxides' values were calculated beforehand in the DFT code, with the same PAW files. A threshold shift is the vacuum step of a blank, which is the same stack with a layer of HfO₂, less this stack's. The blank's layer has as many cations as this one. What HSE06 adds to the blank is taken from a blank with eight. No cell was tested for whether bonds still join the silica to the hafnia.", "check_against_measurements": "At this dose the method failed its check. With La, Al and Y, mean shifts from the blank were 0.37 V off, where predicting no shift gives 0.29, though the three came out in the measured order. From the stack with no layer, which wasn't the check's zero, they were 0.20 V off. The measured values were interpolated or scaled from other doses, and the other elements and quantities are unchecked at this one. No measured shift was compared for Po.", "limits": "There is no silicon channel, gate metal or fixed charge, and the layer was put at the interface by hand. The potentials have no explicit long-range electrostatics. PET-MAD's energies favour large dipoles more than r²SCAN's do, so it probably exaggerates differences between layers. The slab's free faces can set its gap. The melt's height is fixed by an assumed volume for each oxide, which the added thickness mostly repeats.", "note": "This is one small glass. Its step scatters from glass to glass by 0.6 to 1.2 V, depending on the layer, so only the mean of many is a prediction. A state's shares are as the DFT code divides it among the atoms, and another division would give other shares.", "zero_of_the_shifts": "The blank only adds HfO₂ to HfO₂, which should shift nothing, yet its vacuum step lies 0.41 ± 0.05 V from that of the stack with no layer, for an unknown cause. So the zero of these shifts is unsure by about that much, and those from the blank were mostly more negative than the measured ones.", "threshold_shift_of_all_cells_V": {"mean": -0.994, "standard_error": 0.062, "cells": 125, "mean_from_the_stack_with_no_layer": -0.578}, "r2SCAN": {"vacuum_step_hafnia_less_silica_eV": 0.535, "slab_gap_eV": 1.583, "highest_filled_state_shares": {"O": 0.96, "Si": 0.0, "Hf": 0.04, "Po": 0.0}, "lowest_empty_state_shares": {"O": 0.47, "Si": 0.02, "Hf": 0.01, "Po": 0.5}, "threshold_shift_V": -1.892, "largest_force_left_eV_per_angstrom": 0.527, "dopants": {"Po": {"effective_coordination_number": 3.91, "oxygen_bond_angstrom": 2.111, "share_of_its_oxygens_on_Si": 0.44, "share_of_its_oxygens_on_Hf": 0.44}}, "Si_O_Si_bridges": 38, "oxygens_on_one_Si": 21, "O_O_bonds": 0}, "structure_from_the_learned_potentials": {"cell_angstrom": [10.5, 10.5, 31.0], "elements": "O Si O Si O O O Si Si Si Si O O O O O O O Si O O O O O O O O Si Si O O O Si Si Si Si O O O O O Si O Si Si O O Si O O O Si Si Si O O Si O O O O O O O O O O Si Si O O Si O O O O Hf O Hf O Hf O O O O O O O Hf O O O O Hf O Hf Hf Hf Hf Hf O O O O O O O O Hf Hf O O O O O O O O Hf Hf O O Hf O Hf O O Hf O Hf O Hf O O Hf O Hf O Hf Hf O Hf O O O O O O Po O O O O O Po Po O Po Po Po Po O Po O O Po O O O O O Po O O O Po O O O Po", "tags": "111000110111011110001100110111010010110011110001111000000001000001000001122112111111121221121221221122221211112111222112122222222112112122121122111111111111111111111111111111111111", "positions_angstrom": [[8.584, 5.836, 12.224], [3.755, 4.284, 13.06], [6.256, 2.687, 9.626], [8.991, 2.382, 6.341], [5.299, 9.043, 7.24], [9.316, 6.219, 5.255], [8.354, 0.675, 15.588], [9.852, 7.938, 18.468], [4.609, 7.704, 7.823], [1.935, 5.595, 11.007], [6.94, 1.251, 18.635], [1.909, 9.907, 10.068], [9.418, 9.768, 7.603], [2.42, 6.598, 15.501], [6.918, 5.663, 9.633], [8.869, 6.699, 18.733], [4.323, 5.203, 9.567], [3.86, 3.095, 8.129], [1.38, 1.75, 6.7], [6.755, 5.609, 5.248], [2.7, 3.33, 13.809], [4.924, 7.648, 9.406], [10.026, 8.776, 5.254], [5.055, 3.831, 5.989], [5.8, 10.069, 15.109], [9.365, 3.31, 11.636], [8.08, 2.36, 7.695], [5.472, 6.239, 10.07], [9.575, 4.893, 11.356], [0.55, 5.352, 11.822], [10.437, 7.407, 7.453], [5.609, 6.601, 11.657], [5.292, 5.45, 5.921], [2.692, 6.386, 6.272], [2.586, 0.763, 9.419], [8.342, 5.941, 8.881], [7.104, 2.169, 12.436], [9.501, 5.307, 9.786], [0.071, 2.704, 6.614], [8.96, 0.892, 5.637], [1.961, 4.503, 9.793], [1.244, 8.576, 10.673], [4.234, 4.34, 16.678], [5.86, 7.702, 12.828], [9.948, 10.167, 6.104], [8.339, 5.241, 7.44], [8.464, 3.611, 5.422], [7.33, 1.7, 8.96], [3.024, 5.433, 12.162], [0.741, 8.704, 12.224], [8.382, 1.291, 10.167], [4.161, 2.634, 6.606], [5.199, 0.071, 7.755], [8.218, 5.172, 5.821], [0.951, 0.298, 6.102], [2.693, 2.35, 5.935], [10.4, 7.28, 5.822], [2.547, 5.174, 7.365], [3.906, 0.121, 8.734], [10.301, 8.548, 9.877], [8.208, 7.57, 8.722], [5.4, 6.366, 7.288], [3.919, 6.022, 5.238], [6.625, 0.3, 8.463], [1.715, 1.569, 8.264], [3.035, 1.739, 10.617], [4.995, 1.237, 6.629], [9.597, 8.398, 8.453], [3.162, 4.442, 8.693], [3.12, 7.67, 7.166], [1.366, 6.71, 5.42], [8.51, 1.92, 11.68], [8.375, 2.666, 21.781], [1.766, 9.736, 25.758], [1.767, 6.238, 25.762], [3.833, 1.352, 15.713], [9.268, 4.396, 21.546], [1.764, 2.735, 25.758], [6.426, 9.405, 20.547], [7.653, 4.755, 17.989], [4.305, 1.11, 21.569], [2.4, 0.831, 21.21], [3.45, 6.901, 17.931], [4.84, 5.836, 21.525], [10.421, 0.807, 19.917], [4.171, 4.488, 23.748], [4.782, 0.309, 19.672], [9.42, 4.494, 23.747], [2.916, 7.987, 25.334], [5.321, 9.883, 22.086], [0.166, 9.709, 22.094], [9.424, 7.986, 23.749], [5.371, 7.836, 19.701], [2.913, 0.986, 25.331], [6.692, 0.989, 23.945], [3.885, 0.432, 17.831], [0.33, 9.736, 24.229], [5.581, 6.238, 24.233], [6.862, 6.458, 19.279], [9.337, 8.107, 21.7], [9.417, 0.992, 23.746], [1.446, 4.488, 23.944], [9.457, 9.74, 25.697], [9.455, 2.74, 25.698], [7.446, 5.05, 20.79], [9.459, 6.238, 25.704], [2.536, 8.18, 20.61], [10.41, 3.042, 16.89], [1.419, 9.843, 20.377], [3.632, 6.671, 20.047], [6.696, 4.489, 23.942], [10.119, 6.257, 22.038], [8.055, 9.729, 21.953], [5.844, 1.642, 17.195], [4.167, 0.987, 23.748], [7.018, 6.237, 25.761], [4.208, 9.739, 25.706], [6.905, 3.703, 15.71], [5.965, 3.738, 17.599], [8.162, 0.988, 25.33], [8.27, 1.926, 17.962], [4.208, 6.235, 25.702], [8.167, 7.987, 25.332], [1.451, 7.987, 23.942], [2.913, 4.485, 25.332], [7.014, 2.74, 25.759], [6.698, 7.986, 23.944], [5.577, 2.739, 24.232], [7.017, 9.736, 25.759], [9.118, 0.892, 21.467], [3.75, 9.339, 16.418], [5.579, 9.737, 24.233], [0.482, 3.1, 21.911], [9.183, 9.051, 17.501], [0.328, 2.738, 24.229], [3.749, 3.013, 20.756], [8.165, 4.488, 25.332], [1.442, 0.987, 23.942], [5.601, 4.106, 20.944], [0.33, 6.239, 24.232], [5.645, 2.535, 22.175], [2.177, 8.167, 17.083], [4.173, 7.993, 23.751], [4.204, 2.737, 25.701], [5.306, 5.091, 19.059], [1.083, 1.174, 15.508], [0.981, 8.723, 15.427], [0.586, 7.187, 17.79], [5.116, 1.715, 11.269], [2.807, 2.047, 17.96], [4.472, 8.199, 13.485], [4.745, 5.076, 14.08], [6.593, 7.219, 17.298], [6.766, 8.963, 12.303], [9.673, 4.875, 17.742], [7.69, 5.213, 14.075], [6.193, 2.642, 19.311], [7.308, 8.903, 16.455], [6.531, 1.602, 14.998], [2.29, 2.76, 15.873], [0.415, 7.334, 14.145], [7.655, 7.737, 20.647], [8.847, 9.24, 12.075], [1.988, 7.15, 10.452], [4.748, 3.537, 11.994], [1.77, 3.197, 20.204], [6.707, 7.017, 14.106], [7.498, 0.612, 20.059], [4.803, 0.998, 13.259], [6.645, 10.022, 18.087], [9.302, 5.939, 15.109], [3.781, 10.076, 14.371], [2.164, 9.811, 18.378], [2.24, 5.154, 20.086], [9.166, 8.512, 13.933], [4.364, 6.194, 15.866], [10.035, 4.222, 19.614], [9.268, 0.713, 12.522], [10.256, 8.558, 19.885], [9.924, 1.048, 17.051]]}, "structure_after_r2SCAN": {"cell_angstrom": [10.5, 10.5, 31.0], "elements": "O Si O Si O O O Si Si Si Si O O O O O O O Si O O O O O O O O Si Si O O O Si Si Si Si O O O O O Si O Si Si O O Si O O O Si Si Si O O Si O O O O O O O O O O Si Si O O Si O O O O Hf O Hf O Hf O O O O O O O Hf O O O O Hf O Hf Hf Hf Hf Hf O O O O O O O O Hf Hf O O O O O O O O Hf Hf O O Hf O Hf O O Hf O Hf O Hf O O Hf O Hf O Hf Hf O Hf O O O O O O Po O O O O O Po Po O Po Po Po Po O Po O O Po O O O O O Po O O O Po O O O Po", "tags": "111000110111011110001100110111010010110011110001111000000001000001000001122112111111121221121221221122221211112111222112122222222112112122121122111111111111111111111111111111111111", "positions_angstrom": [[8.527, 5.815, 12.216], [3.714, 4.342, 13.05], [6.217, 2.697, 9.58], [8.991, 2.382, 6.341], [5.299, 9.043, 7.24], [9.316, 6.219, 5.255], [7.992, 0.68, 15.495], [9.646, 7.987, 18.278], [4.609, 7.704, 7.823], [1.893, 5.595, 10.987], [6.616, 1.287, 18.543], [1.908, 9.903, 10.094], [9.418, 9.768, 7.603], [2.205, 6.632, 15.333], [6.911, 5.668, 9.624], [8.603, 6.803, 18.493], [4.324, 5.203, 9.555], [3.86, 3.095, 8.129], [1.38, 1.75, 6.7], [6.755, 5.609, 5.248], [2.649, 3.387, 13.758], [4.911, 7.652, 9.404], [10.026, 8.776, 5.254], [5.055, 3.831, 5.989], [5.57, 10.062, 14.979], [9.319, 3.297, 11.654], [8.08, 2.36, 7.695], [5.466, 6.242, 10.061], [9.529, 4.881, 11.368], [0.513, 5.343, 11.814], [10.437, 7.407, 7.453], [5.61, 6.631, 11.634], [5.292, 5.45, 5.921], [2.692, 6.386, 6.272], [2.574, 0.75, 9.414], [8.342, 5.941, 8.881], [7.062, 2.168, 12.481], [9.486, 5.291, 9.79], [0.071, 2.704, 6.614], [8.96, 0.892, 5.637], [1.958, 4.486, 9.789], [1.224, 8.564, 10.679], [4.081, 4.435, 16.548], [5.735, 7.816, 12.75], [9.948, 10.167, 6.104], [8.339, 5.241, 7.44], [8.464, 3.611, 5.422], [7.304, 1.716, 8.955], [2.997, 5.489, 12.127], [0.726, 8.643, 12.229], [8.322, 1.3, 10.187], [4.161, 2.634, 6.606], [5.199, 0.071, 7.755], [8.218, 5.172, 5.821], [0.951, 0.298, 6.102], [2.693, 2.35, 5.935], [10.4, 7.28, 5.822], [2.547, 5.174, 7.365], [3.906, 0.121, 8.734], [10.286, 8.578, 9.876], [8.208, 7.57, 8.722], [5.4, 6.366, 7.288], [3.919, 6.022, 5.238], [6.625, 0.3, 8.463], [1.715, 1.569, 8.264], [3.006, 1.752, 10.59], [4.995, 1.237, 6.629], [9.597, 8.398, 8.453], [3.162, 4.442, 8.693], [3.12, 7.67, 7.166], [1.366, 6.71, 5.42], [8.458, 1.913, 11.708], [8.095, 2.735, 21.591], [1.513, 9.807, 25.571], [1.514, 6.309, 25.575], [3.595, 1.386, 15.626], [9.006, 4.476, 21.413], [1.512, 2.807, 25.572], [6.22, 9.467, 20.4], [7.416, 4.824, 17.874], [4.065, 1.185, 21.422], [2.176, 0.89, 20.921], [3.22, 6.935, 17.753], [4.607, 5.926, 21.389], [10.154, 0.9, 19.538], [3.918, 4.56, 23.562], [4.673, 0.437, 19.44], [9.168, 4.565, 23.561], [2.664, 8.058, 25.147], [5.058, 9.954, 21.879], [-0.075, 9.828, 21.858], [9.172, 8.057, 23.562], [5.146, 7.914, 19.526], [2.661, 1.058, 25.144], [6.439, 1.06, 23.758], [3.635, 0.524, 17.681], [0.078, 9.807, 24.042], [5.329, 6.309, 24.046], [6.629, 6.538, 19.106], [9.1, 8.175, 21.529], [9.165, 1.064, 23.559], [1.193, 4.56, 23.757], [9.205, 9.811, 25.51], [9.203, 2.812, 25.512], [7.209, 5.139, 20.638], [9.206, 6.309, 25.517], [2.346, 8.256, 20.419], [10.38, 3.063, 17.202], [1.219, 9.847, 20.214], [3.456, 6.71, 19.908], [6.443, 4.561, 23.756], [9.883, 6.335, 21.838], [7.828, 9.806, 21.808], [5.575, 1.666, 17.117], [3.915, 1.059, 23.562], [6.766, 6.309, 25.575], [3.956, 9.81, 25.519], [6.808, 3.705, 15.592], [5.768, 3.779, 17.483], [7.91, 1.06, 25.143], [7.98, 1.986, 17.861], [3.956, 6.307, 25.515], [7.915, 8.058, 25.146], [1.198, 8.059, 23.756], [2.661, 4.557, 25.146], [6.762, 2.811, 25.573], [6.446, 8.058, 23.758], [5.325, 2.81, 24.045], [6.764, 9.808, 25.572], [8.856, 0.991, 21.337], [3.558, 9.358, 16.329], [5.326, 9.808, 24.046], [0.196, 3.102, 21.718], [9.065, 9.11, 17.278], [0.076, 2.81, 24.042], [3.493, 3.106, 20.617], [7.913, 4.56, 25.145], [1.19, 1.058, 23.755], [5.383, 4.178, 20.83], [0.078, 6.31, 24.046], [5.416, 2.572, 21.991], [1.948, 8.247, 16.952], [3.92, 8.065, 23.564], [3.952, 2.809, 25.514], [5.063, 5.169, 18.932], [0.86, 1.219, 15.525], [0.84, 8.795, 15.274], [0.377, 7.186, 17.628], [5.038, 1.792, 11.246], [2.59, 2.158, 17.867], [4.3, 8.338, 13.234], [4.708, 5.158, 14.042], [6.312, 7.295, 17.091], [6.684, 9.062, 12.214], [9.425, 4.934, 17.632], [7.414, 5.298, 13.991], [5.967, 2.74, 19.212], [7.118, 9.012, 16.301], [6.338, 1.636, 14.9], [2.043, 2.774, 15.804], [0.3, 7.337, 14.083], [7.445, 7.804, 20.475], [8.738, 9.246, 12.049], [1.932, 7.134, 10.393], [4.739, 3.605, 11.986], [1.566, 3.306, 20.041], [6.555, 7.156, 14.044], [7.278, 0.684, 19.936], [4.56, 0.982, 13.106], [6.553, 10.042, 17.951], [9.037, 5.913, 15.049], [3.591, 10.105, 14.28], [1.858, 9.911, 18.187], [2.012, 5.25, 19.907], [9.037, 8.507, 13.855], [4.17, 6.295, 15.856], [9.804, 4.42, 19.51], [9.2, 0.673, 12.504], [10.041, 8.61, 19.695], [9.752, 1.108, 17.386]]}, "run_times": ["melt and quench of 2 cells with the learned potential PET-MAD, 64 runs (180 atoms): 2,282 to 5,614 s each on 4 vCPUs (AMD EPYC, Intel Xeon).", "r²SCAN relaxation, 125 runs (180 atoms): 620 to 2,383 s each on 16 vCPUs (AMD EPYC, Intel Xeon).", "HSE06 single point, 4 runs (180 atoms): 995 to 1,113 s each on 16 vCPUs (AMD EPYC)."]}